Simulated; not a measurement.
{"formula": "RhPd2Zn3", "space_group": "P4/mmm", "property": "plasma frequency and Fermi velocity", "method": {"name": "r²SCAN", "program": "The DFT code and BoltzTraP2 26.3.1", "known_error": "In our tests on 28 metals, its plasma frequencies missed the measured ones by 13% in the median and were mostly too high, most of all in the magnets Fe and FeSn, at 1.7 and 2.6 times the measured."}, "notes": ["BoltzTraP2 interpolated the bands from 234 irreducible k-points. The sums over the Fermi surface are at 300 K, without spin–orbit coupling. The plasma frequency is Drude's, unscreened. All electrons are taken to have one mean free path λ, which isn't calculated. Correlations that make electrons heavier are left out."], "structure": {"cell": {"a": 3.024, "c": 8.971}, "sites": [["Rh", "1a", 0, 0, 0], ["Pd", "2g", 0, 0, 0.3328], ["Zn", "1d", 0.5, 0.5, 0.5], ["Zn", "2h", 0.5, 0.5, 0.1595]], "relaxed_in": "r²SCAN", "starting_structure": "a calculated one from the Alexandria database"}, "values": {"plasma_frequency_eV": 5.55, "rms_fermi_velocity_1e5_m_per_s": 8.59, "resistivity_times_mean_free_path_1e-16_ohm_m2": 14.6, "lowest_plasma_frequency_eV": 5.28, "highest_plasma_frequency_eV": 5.68, "resistivity_times_mean_free_path_along_best_axis_1e-16_ohm_m2": 13.2, "resistivity_times_mean_free_path_along_worst_axis_1e-16_ohm_m2": 18.4}, "ground_state": {"method": "r²SCAN", "program": "dft", "energy_above_hull_meV_per_atom": 1, "magnetic_order": "none"}, "notes_on_the_results": {"notes": ["The plasma frequency is 5.68 eV in the ab plane and 5.28 along c, with a root mean square of 5.55. On their own k-mesh, these sums have 0.22 states per eV and atom at the Fermi level.", "The resistivity times λ is 13.2 × 10⁻¹⁶ Ω m² in the ab plane and 18.4 along c, with a harmonic mean of 14.6."]}, "run_times": {"this_property": ["r²SCAN single point with band energies, 3 runs (6 atoms, 486 k-points): from 12 s (bands at 98 k-points) to 24 s (bands at 320 k-points) on 4 vCPUs (AMD EPYC), summing to 53 s.", "BoltzTraP2, band interpolation and Boltzmann transport, 2 runs (6 atoms, 7 bands): 17 s (98 irreducible k-points) and 18 s (234 irreducible k-points) on 4 vCPUs (AMD EPYC).", "Together these used 5.9 vCPU-minutes."]}}